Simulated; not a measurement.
{"formula": "Hf2Pd2InBi", "space_group": "I-42d", "property": "Seebeck coefficient against doping and temperature", "of": {"carriers": "electrons"}, "method": {"name": "Boltzmann equation at a constant relaxation time, on r²SCAN's bands with spin–orbit coupling", "program": "The DFT code and BoltzTraP2 26.3.1", "known_error": "In our tests on 18 doped crystals with gaps under 1 eV in r²SCAN, it missed 76 measured coefficients by 24 μV/K in the median, and nine in ten by under 100."}, "notes": ["BoltzTraP2 interpolated the bands from 269 k-points that symmetry leaves distinct, and misses further points near the edges by about 4 meV.", "In an intermetallic compound of a transition metal, HSE06 can make the gap far too wide.", "The undoped values hang on the gap, and the coefficient above all on the assumption that electrons and holes have the same relaxation time. At 300 K they hold only for a perfect crystal, since a real one's defects can outnumber so few carriers.", "Each mass is that of one parabolic band with as many electrons and the same conductivity or Seebeck coefficient. Those are of the electrons alone, and count the undoped crystal's own among them.", "The values without an axis are for grains of all orientations side by side.", "While one sign of carrier conducts, the coefficient depends on how the relaxation time changes with energy, and not on its length. The second set of values has scattering in proportion to the density of states, which in doped crystals missed measurements by more, nearly always falling short, and sometimes had the wrong sign.", "The highest power factor is sought among the dopings of 10¹⁷ to 10²¹ per cm³ that give the coefficient the carriers' own sign, and leave the Fermi level within 0.5 eV of the gap.", "Doping only moves the Fermi level in the static crystal's bands, which is crude at 10²¹ per cm³. Phonon drag and polarons are left out, and whether the crystal can be so doped or so heated isn't calculated.", "The remaining notes are on the crystal's structure and ground state.", "Without spin–orbit coupling, the gap in r²SCAN of a compound of Pb, Bi or Po can be far wider than the real one, as it is in PbTe and Bi₂Te₃."], "caution": "Some of these results are doubtful; see the notes after them.", "structure": {"cell": {"a": 6.383, "c": 12.807}, "sites": [["Hf", "8c", 0, 0, 0.2441], ["Pd", "8d", 0.2478, 0.25, 0.125], ["In", "4a", 0, 0, 0], ["Bi", "4b", 0, 0, 0.5]], "relaxed_in": "r²SCAN", "starting_structure": "a calculated one from the Open Quantum Materials Database"}, "values": {"net_doping_per_cm3": [1e+18, 1e+19, 1e+20, 1e+21], "seebeck_coefficient_microvolt_per_K": {"300 K": [-528, -335, -162, -41], "600 K": [-109, -343, -239, -85], "900 K": [-45, -104, -256, -121]}, "seebeck_coefficient_with_scattering_by_density_of_states_microvolt_per_K": {"300 K": [-419, -232, -103, -21], "600 K": [-195, -305, -178, -47], "900 K": [-106, -145, -207, -74]}, "seebeck_coefficient_by_axis_microvolt_per_K": {"a": {"300 K": [-514, -322, -155, -46], "600 K": [-112, -341, -239, -90], "900 K": [-49, -108, -259, -126]}, "c": {"300 K": [-567, -371, -176, -31], "600 K": [-104, -346, -240, -72], "900 K": [-37, -95, -248, -107]}}, "conductivity_over_relaxation_time_1e18_per_ohm_m_s": {"300 K": [0.049, 0.49, 4.8, 39], "600 K": [0.3, 0.55, 4.5, 38], "900 K": [1.8, 1.9, 4.5, 37]}, "conductivity_over_relaxation_time_by_axis_1e18_per_ohm_m_s": {"a": {"300 K": [0.054, 0.53, 4.9, 40], "600 K": [0.31, 0.56, 4.5, 40], "900 K": [1.8, 1.9, 4.6, 39]}, "c": {"300 K": [0.039, 0.4, 4.6, 36], "600 K": [0.29, 0.52, 4.3, 35], "900 K": [1.7, 1.8, 4.3, 32]}}, "undoped_seebeck_coefficient_microvolt_per_K": {"300 K": -115, "600 K": -51, "900 K": -38}, "undoped_seebeck_coefficient_with_scattering_by_density_of_states_microvolt_per_K": {"300 K": -397, "600 K": -156, "900 K": -101}, "undoped_seebeck_coefficient_by_axis_microvolt_per_K": {"a": {"300 K": -147, "600 K": -54, "900 K": -42}, "c": {"300 K": -36, "600 K": -44, "900 K": -30}}, "undoped_conductivity_over_relaxation_time_1e18_per_ohm_m_s": {"300 K": 0.0024, "600 K": 0.29, "900 K": 1.8}, "undoped_conductivity_over_relaxation_time_by_axis_1e18_per_ohm_m_s": {"a": {"300 K": 0.0026, "600 K": 0.3, "900 K": 1.8}, "c": {"300 K": 0.0021, "600 K": 0.28, "900 K": 1.7}}, "undoped_carriers_of_each_sign_per_cm3": {"300 K": 2.9e+16, "600 K": 3.6e+18, "900 K": 2.4e+19}, "fermi_level_above_the_conduction_band_bottom_eV": {"300 K": [-0.08, -0.02, 0.06, 0.24], "600 K": [-0.16, -0.11, 0.02, 0.23], "900 K": [-0.16, -0.15, -0.04, 0.21]}, "conductivity_mass_in_electron_masses": {"300 K": [0.58, 0.58, 0.59, 0.72], "600 K": [0.62, 0.62, 0.63, 0.74], "900 K": [0.67, 0.67, 0.68, 0.77]}, "seebeck_mass_in_electron_masses": {"300 K": [1.3, 1.3, 1.5, 1.4], "600 K": [1.4, 1.4, 1.5, 1.5], "900 K": [1.5, 1.5, 1.5, 1.5]}, "highest_power_factor_over_relaxation_time_1e10_W_per_m_K2_s": {"300 K": 13, "600 K": 32, "900 K": 54}, "doping_at_that_power_factor_per_cm3": {"300 K": 2e+20, "600 K": 3e+20, "900 K": 7e+20}, "seebeck_coefficient_at_that_power_factor_microvolt_per_K": {"300 K": -134, "600 K": -147, "900 K": -139}, "gap_of_these_bands_eV": 0.38}, "ground_state": {"method": "r²SCAN", "program": "dft", "energy_above_hull_meV_per_atom": 0, "magnetic_order": "none"}, "notes_on_the_results": {"notes": ["The undoped crystal's own electrons and holes change the coefficient by 10 μV/K or more up to 10¹⁹ per cm³ at 600 K and up to 10²⁰ at 900 K, and the second set's often at heavier doping and lower temperature too. Those values hang on the gap, and on giving electrons and holes the same relaxation time. HSE06 gives these bands a gap of 0.46 eV.", "The bands have a gap of 0.38 eV, against a gap of 0.38 eV without spin–orbit coupling.", "Within 0.3 eV of their bottom, the conduction bands have minima at Γ (one valley), at a point near k = (0.11, 0, 1) (4 valleys, 0.03 eV higher), at the zone-boundary point k = (0, 0, 1) (one valley, 0.06 eV higher) and at a point near k = (0.01, 0, 0.74) (2 valleys, 0.28 eV higher). Here k is in the reciprocal axes of the conventional cell. Valleys with a barrier of under 15 meV between them count as one."]}, "run_times": {"this_property": ["r²SCAN+SOC single point with band energies, 4 runs (12 atoms, 75 k-points): from 22 s (bands at 20 k-points) to 3.0 min (bands at 145 k-points) on 16 vCPUs, summing to 6.3 min.", "BoltzTraP2, band interpolation and Boltzmann transport (12 atoms, 24 bands, 269 irreducible k-points): 10 s on 4 vCPUs (Intel Xeon).", "BoltzTraP2, band interpolation and search for valleys (12 atoms, 24 bands, 269 irreducible k-points): 10 s on 4 vCPUs (Intel Xeon).", "Together these used 1.7 vCPU-hours."]}}